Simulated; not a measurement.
{"formula": "Ba2GaSbS5", "space_group": "Cmc2_1", "property": "electric field gradients and quadrupole couplings", "method": {"name": "r²SCAN+rVV10", "program": "dft", "known_error": "In our tests on 74 crystals, 83 quadrupole couplings of various elements lay typically 10% from the measured ones, and within 25% four times in five, though small ones can be far off."}, "notes": ["The gradients are for atoms at rest. Vzz is the tensor's principal value of largest size. A coupling is the size of eQVzz/h, for the isotope's tabulated quadrupole moment Q (Stone, IAEA, INDC(NDS)-0833, 2021). A site's number counts its element's sites in the structure's order.", "Spin–orbit coupling is left out, which can move the gradients at and beside Sb. In our tests it moved some heavy elements' by next to nothing, and Bi's in Bi₂Se₃ by over half.", "The remaining notes are on the crystal's structure and ground state.", "The gap in r²SCAN+rVV10 is typically 20 to 30% too narrow, by our tests."], "caution": "The crystal's structure or ground state is in some doubt; see the notes after the results.", "structure": {"cell": {"a": 4.038, "b": 17.849, "c": 13.013}, "sites": [["Ba", "4a", 0, 0.1152, 0], ["Ba", "4a", 0, 0.132, 0.3577], ["Ga", "4a", 0, 0.4506, 0.2678], ["Sb", "4a", 0, 0.2016, 0.6527], ["S", "4a", 0, 0.0187, 0.6805], ["S", "4a", 0, 0.2909, 0.0156], ["S", "4a", 0, 0.3239, 0.3072], ["S", "4a", 0, 0.3381, 0.6768], ["S", "4a", 0, 0.4925, 0.9215]], "relaxed_in": "r²SCAN+rVV10", "starting_structure": "a calculated one from the Alexandria database"}, "values": {"sites": {"Ba1": {"Vzz_1e21_V_per_m2": -9.48, "asymmetry": 0.24, "isotope": "137Ba", "quadrupole_coupling_size_MHz": 54.1, "highest_NQR_line_MHz": 27.3}, "Ba2": {"Vzz_1e21_V_per_m2": 3.37, "asymmetry": 0.1, "isotope": "137Ba", "quadrupole_coupling_size_MHz": 19.2, "highest_NQR_line_MHz": 9.62}, "Ga": {"Vzz_1e21_V_per_m2": -4.04, "asymmetry": 0.32, "isotope": "69Ga", "quadrupole_coupling_size_MHz": 16.7, "highest_NQR_line_MHz": 8.48}, "Sb": {"Vzz_1e21_V_per_m2": -18.2, "asymmetry": 0.03, "Vzz_axis": "along b (towards a neighbouring S)", "isotope": "121Sb", "quadrupole_coupling_size_MHz": 239, "highest_NQR_line_MHz": 71.8}, "S1": {"Vzz_1e21_V_per_m2": 12.2, "asymmetry": 0.63, "isotope": "33S", "quadrupole_coupling_size_MHz": 20.4, "highest_NQR_line_MHz": 10.9}, "S2": {"Vzz_1e21_V_per_m2": -9.78, "asymmetry": 0.45, "isotope": "33S", "quadrupole_coupling_size_MHz": 16.4, "highest_NQR_line_MHz": 8.48}, "S3": {"Vzz_1e21_V_per_m2": 4.39, "asymmetry": 0.39, "isotope": "33S", "quadrupole_coupling_size_MHz": 7.37, "highest_NQR_line_MHz": 3.77}, "S4": {"Vzz_1e21_V_per_m2": 12.5, "asymmetry": 0.21, "isotope": "33S", "quadrupole_coupling_size_MHz": 20.9, "highest_NQR_line_MHz": 10.5}, "S5": {"Vzz_1e21_V_per_m2": 9.59, "asymmetry": 0.25, "isotope": "33S", "quadrupole_coupling_size_MHz": 16.1, "highest_NQR_line_MHz": 8.13}}}, "ground_state": {"method": "r²SCAN+rVV10", "program": "dft", "energy_above_hull_meV_per_atom": 49, "magnetic_order": "none"}, "notes_on_the_results": {"notes": ["Among the atoms of Sb, Vzz lies along 2 different directions.", "By Löwdin's projections, Sb's p orbital along the axis of Vzz holds 0.80 electrons, and the two across it 0.73 each on average. These counts move charge from anions to cations, so they compare only between sites with like neighbours, and to about 0.03 electron. In our tests an imbalance of under 0.2 electron followed the gradient poorly.", "The remaining notes are on the crystal's structure and ground state.", "The crystal lies 49 meV per atom above another structure of this formula, one from the Materials Project in space group Pnma."]}, "run_times": {"this_property": ["r²SCAN+rVV10 single point with electric field gradients (18 atoms, 120 k-points): 18 s on 16 vCPUs (AMD EPYC).", "r²SCAN+rVV10 single point (18 atoms, 120 k-points): 27 s on 16 vCPUs (AMD EPYC).", "Together these used 12 vCPU-minutes."]}}